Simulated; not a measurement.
{"material": "amorphous SiO₂/largely crystalline HfO₂ with an oxide layer of 50% Mo and 50% P", "family": "dipole layers between amorphous silica and largely crystalline hafnia", "design": {"dopant": "Mo", "codopant": "P", "share": 50}, "added_cations_1e14_per_cm2": {"Mo": 3.63, "P": 3.63}, "method": "Learned potentials made this structure. NEP89 quenched the two films, and PET-MAD relaxed them, and then, with every mass set to 25 u, melted the middle of the stack at 5000 K, held it at 3200 K for 4.5 ps, cooled it to 1400 K in 9 ps and then to 100 K, and relaxed it. r²SCAN at 500 eV (PAW, Γ point, dipole correction) then relaxed it for up to 12 steps, towards 0.12 eV/Å. Atoms tagged 0 stayed where the potentials put them, and those tagged 2 moved as one body. The undoped stacks' and crystalline oxides' values were calculated beforehand in the DFT code, with the same PAW files. A threshold shift is the vacuum step of a blank, which is the same stack with a layer of HfO₂, less this stack's. In trials with P alone, no chain of bonds joined the silica to the hafnia in 3 of 16 cells. The shift of such a cell is that of two separate faces with the oxide between them, and not of a bonded gate stack.", "check_against_measurements": "This method missed its check: for six elements, differences between mean shifts were 0.32 V off, where 0.25 was allowed and predicting no change gives 0.44. That supports a large change's direction, and not its size. The other quantities are unchecked. No measured shift was compared for Mo. No measured shift was compared for P.", "limits": "There is no silicon channel, gate metal or fixed charge, and the layer was put at the interface by hand. The potentials have no explicit long-range electrostatics. PET-MAD's energies favour large dipoles more than r²SCAN's do, so it probably exaggerates differences between layers. The slab's free faces can set its gap. The melt's height is fixed by an assumed volume for each oxide, which the added thickness mostly repeats.", "note": "This is one small glass. Its step scatters from glass to glass by 0.6 to 1.2 V, depending on the layer, so only the mean of many is a prediction. A state's shares are as the DFT code divides it among the atoms, and another division would give other shares.", "zero_of_the_shifts": "The blank only adds HfO₂ to HfO₂, which should shift nothing, yet its vacuum step lies 0.26 ± 0.05 V from that of the stack with no layer, for an unknown cause. So the zero of these shifts is unsure by about that much, and those from the blank were mostly more negative than the measured ones.", "threshold_shift_of_all_cells_V": {"mean": -0.335, "standard_error": 0.084, "cells": 124, "mean_from_the_stack_with_no_layer": -0.061}, "r2SCAN": {"vacuum_step_hafnia_less_silica_eV": -0.975, "slab_gap_eV": 1.176, "highest_filled_state_shares": {"Si": 0.0, "O": 0.92, "Hf": 0.02, "Mo": 0.0, "P": 0.05}, "lowest_empty_state_shares": {"Si": 0.03, "O": 0.37, "Hf": 0.0, "Mo": 0.59, "P": 0.0}, "threshold_shift_V": -0.938, "largest_force_left_eV_per_angstrom": 0.119, "dopants": {"Mo": {"effective_coordination_number": 4.23, "oxygen_bond_angstrom": 1.802, "share_of_its_oxygens_on_Si": 0.37, "share_of_its_oxygens_on_Hf": 0.37}, "P": {"effective_coordination_number": 3.92, "oxygen_bond_angstrom": 1.539, "share_of_its_oxygens_on_Si": 0.06, "share_of_its_oxygens_on_Hf": 0.75}}, "Si_O_Si_bridges": 44, "oxygens_on_one_Si": 8, "O_O_bonds": 0}, "structure_from_the_learned_potentials": {"cell_angstrom": [10.5, 10.5, 31.0], "elements": "Si Si O O O O Si Si O Si Si Si O O Si O O O O O Si Si Si O Si Si O O Si Si O Si O O O O O Si Si O O O O O O O O O O O Si O Si O O O Si O O O Si O O O O O O O O Si Si O O O O O O O O Hf Hf O Hf Hf O O Hf O O Hf Hf O O O Hf O O O O O O O Hf O O Hf Hf Hf Hf O O Hf Hf O O O Hf Hf O O O O O O Hf O O Hf Hf O O O O Hf O O Hf O O O Hf O Hf O O O Mo O O Mo O O O O O O O O O O O O O P O O Mo P P O P O Mo O", "tags": "010100010111011111010101011000001110111100011011101101011010000110011010122222112222222112211212121211111112222112212221112122121212211111221111111111111111111111111111111111", "positions_angstrom": [[0.085, 1.847, 6.486], [1.001, 8.09, 9.494], [5.733, 1.923, 9.149], [1.805, 3.508, 11.174], [9.48, 2.924, 5.855], [9.494, 8.159, 6.426], [8.336, 3.964, 6.482], [2.393, 8.633, 12.118], [6.788, 7.422, 6.197], [2.63, 3.121, 12.539], [6.773, 1.406, 10.225], [0.896, 1.674, 16.072], [6.843, 3.628, 5.908], [3.726, 9.367, 11.533], [5.209, 9.144, 10.919], [2.283, 4.393, 13.508], [5.997, 8.378, 12.072], [8.056, 9.463, 13.293], [8.656, 5.58, 6.378], [2.015, 9.508, 13.409], [0.212, 9.227, 6.778], [0.269, 3.945, 11.434], [4.4, 2.756, 8.754], [10.116, 2.966, 12.597], [8.275, 7.118, 6.858], [8.752, 7.069, 9.932], [1.285, 8.773, 10.932], [4.267, 8.167, 5.415], [3.259, 9.254, 6.165], [3.869, 7.798, 8.534], [1.657, 8.867, 6.054], [5.261, 3.991, 6.168], [0.069, 2.696, 15.181], [8.133, 5.742, 10.64], [2.4, 7.062, 12.618], [4.216, 2.88, 5.543], [4.231, 3.063, 12.626], [1.546, 0.496, 13.766], [7.391, 5.497, 12.076], [4.21, 3.513, 10.178], [1.594, 2.156, 5.937], [10.28, 0.24, 6.29], [2.362, 7.375, 8.961], [4.952, 8.118, 9.689], [8.036, 10.359, 15.998], [8.092, 7.309, 8.478], [8.319, 1.601, 9.692], [2.092, 1.616, 12.761], [6.487, 2.452, 11.448], [3.715, 9.208, 7.736], [5.248, 3.52, 11.472], [8.415, 8.317, 10.921], [5.203, 6.975, 6.094], [5.887, 4.989, 11.73], [8.313, 3.641, 8.063], [4.573, 10.147, 18.141], [7.576, 8.283, 12.328], [0.012, 2.103, 8.088], [10.352, 6.962, 9.678], [4.516, 6.73, 7.534], [3.172, 1.799, 6.214], [5.078, 5.465, 5.469], [3.427, 1.845, 7.825], [0.337, 5.436, 12.141], [9.956, 3.718, 10.079], [3.462, 0.288, 5.658], [4.916, 3.97, 7.781], [10.42, 0.431, 13.884], [6.2, 10.41, 10.574], [9.313, 2.744, 8.956], [1.542, 5.811, 13.217], [0.502, 9.185, 8.396], [2.268, 9.493, 17.444], [4.35, 4.284, 23.772], [1.874, 2.529, 25.53], [4.683, 6.034, 25.584], [9.933, 2.527, 25.584], [1.874, 6.032, 25.53], [2.892, 9.525, 21.911], [1.64, 7.428, 17.915], [3.24, 9.531, 24.057], [7.123, 9.533, 25.528], [5.828, 7.78, 25.158], [0.576, 4.276, 25.159], [4.35, 0.782, 23.773], [1.822, 7.782, 23.571], [0.575, 7.778, 25.158], [3.72, 4.571, 16.766], [6.326, 1.418, 17.663], [0.579, 0.777, 25.16], [8.491, 9.53, 24.057], [10.146, 7.281, 20.296], [2.168, 5.785, 18.845], [9.603, 0.778, 23.772], [2.542, 3.772, 18.198], [7.073, 7.778, 23.571], [2.093, 1.024, 15.203], [1.874, 9.529, 25.53], [5.08, 7.936, 20.098], [7.124, 6.033, 25.531], [8.236, 2.732, 21.818], [1.024, 3.496, 19.665], [6.648, 4.12, 21.513], [2.437, 0.364, 19.662], [7.014, 4.093, 16.628], [1.466, 7.767, 21.513], [1.976, 4.035, 21.377], [3.239, 6.033, 24.057], [5.825, 0.78, 25.159], [4.682, 9.53, 25.584], [7.12, 2.529, 25.529], [4.135, 9.636, 20.221], [9.185, 9.592, 20.224], [9.933, 6.028, 25.582], [1.823, 4.28, 23.574], [5.644, 2.578, 21.912], [8.49, 2.527, 24.058], [8.49, 6.028, 24.056], [4.68, 2.534, 25.585], [8.172, 9.548, 21.986], [2.888, 2.34, 21.944], [0.357, 9.49, 21.53], [9.6, 4.276, 23.773], [0.357, 2.469, 21.805], [3.24, 2.533, 24.057], [7.072, 0.78, 23.573], [5.224, 6.26, 15.553], [5.825, 4.282, 25.16], [9.62, 2.635, 20.221], [7.07, 4.282, 23.574], [3.573, 4.155, 20.031], [1.823, 0.783, 23.572], [9.601, 7.779, 23.77], [6.684, 7.898, 21.361], [9.208, 4.792, 20.07], [7.752, 8.313, 19.795], [6.718, 0.923, 21.507], [9.023, 2.782, 18.098], [4.351, 7.782, 23.77], [9.933, 9.528, 25.584], [1.496, 0.801, 21.501], [8.392, 6.236, 21.85], [4.026, 6.183, 19.947], [2.891, 6.1, 21.811], [0.402, 5.65, 21.774], [0.951, 6.183, 14.696], [9.163, 3.415, 14.145], [8.143, 0.883, 20.058], [7.69, 6.807, 12.969], [1.151, 0.058, 18.224], [5.24, 1.015, 19.936], [8.057, 2.241, 14.568], [8.047, 4.371, 13.028], [1.114, 4.435, 16.621], [0.034, 6.606, 16.968], [9.438, 4.937, 15.355], [4.013, 2.205, 18.07], [5.756, 5.902, 21.264], [1.51, 2.002, 17.542], [0.119, 9.097, 18.608], [5.633, 9.706, 21.669], [6.754, 3.706, 19.453], [3.047, 7.005, 16.635], [4.314, 6.009, 16.671], [2.57, 8.02, 19.807], [4.873, 6.202, 18.13], [7.287, 3.036, 17.891], [4.967, 1.089, 18.385], [9.638, 5.958, 20.934], [9.806, 8.411, 15.245], [0.28, 5.492, 15.953], [0.073, 0.836, 19.77], [9.107, 9.866, 14.787], [0.022, 0.402, 16.65]]}, "structure_after_r2SCAN": {"cell_angstrom": [10.5, 10.5, 31.0], "elements": "Si Si O O O O Si Si O Si Si Si O O Si O O O O O Si Si Si O Si Si O O Si Si O Si O O O O O Si Si O O O O O O O O O O O Si O Si O O O Si O O O Si O O O O O O O O Si Si O O O O O O O O Hf Hf O Hf Hf O O Hf O O Hf Hf O O O Hf O O O O O O O Hf O O Hf Hf Hf Hf O O Hf Hf O O O Hf Hf O O O O O O Hf O O Hf Hf O O O O Hf O O Hf O O O Hf O Hf O O O Mo O O Mo O O O O O O O O O O O O O P O O Mo P P O P O Mo O", "tags": "010100010111011111010101011000001110111100011011101101011010000110011010122222112222222112211212121211111112222112212221112122121212211111221111111111111111111111111111111111", "positions_angstrom": [[0.085, 1.847, 6.486], [0.999, 8.087, 9.5], [5.733, 1.923, 9.149], [1.797, 3.397, 11.266], [9.48, 2.924, 5.855], [9.494, 8.159, 6.426], [8.336, 3.964, 6.482], [2.363, 8.609, 12.156], [6.788, 7.422, 6.197], [2.636, 3.076, 12.638], [6.768, 1.392, 10.222], [0.826, 1.638, 16.199], [6.843, 3.628, 5.908], [3.709, 9.325, 11.582], [5.189, 9.133, 10.942], [2.315, 4.382, 13.57], [5.991, 8.366, 12.083], [8.057, 9.433, 13.305], [8.656, 5.58, 6.378], [1.966, 9.476, 13.447], [0.212, 9.227, 6.778], [0.262, 3.851, 11.499], [4.4, 2.756, 8.754], [10.101, 2.884, 12.656], [8.275, 7.118, 6.858], [8.746, 7.047, 9.937], [1.281, 8.76, 10.944], [4.267, 8.167, 5.415], [3.259, 9.254, 6.165], [3.869, 7.798, 8.534], [1.657, 8.867, 6.054], [5.261, 3.991, 6.168], [0.107, 2.694, 15.242], [8.143, 5.712, 10.652], [2.346, 7.036, 12.655], [4.216, 2.88, 5.543], [4.238, 3.019, 12.639], [1.507, 0.439, 13.904], [7.405, 5.452, 12.093], [4.201, 3.499, 10.185], [1.594, 2.156, 5.937], [10.28, 0.24, 6.29], [2.362, 7.375, 8.961], [4.935, 8.118, 9.701], [7.882, 10.386, 16.009], [8.092, 7.309, 8.478], [8.311, 1.594, 9.677], [2.112, 1.594, 12.972], [6.482, 2.43, 11.448], [3.715, 9.208, 7.736], [5.241, 3.492, 11.479], [8.401, 8.282, 10.94], [5.203, 6.975, 6.094], [5.894, 4.956, 11.748], [8.313, 3.641, 8.063], [4.42, 10.237, 18.322], [7.565, 8.25, 12.348], [0.012, 2.103, 8.088], [10.35, 6.956, 9.683], [4.516, 6.73, 7.534], [3.172, 1.799, 6.214], [5.078, 5.465, 5.469], [3.427, 1.845, 7.825], [0.333, 5.345, 12.207], [9.966, 3.669, 10.118], [3.462, 0.288, 5.658], [4.916, 3.97, 7.781], [10.38, 0.393, 13.998], [6.167, 10.403, 10.576], [9.313, 2.744, 8.956], [1.526, 5.773, 13.277], [0.502, 9.185, 8.396], [2.087, 9.538, 17.682], [4.199, 4.371, 23.982], [1.722, 2.615, 25.74], [4.531, 6.12, 25.794], [9.781, 2.613, 25.794], [1.722, 6.118, 25.74], [2.744, 9.6, 22.114], [1.452, 7.493, 18.118], [3.088, 9.617, 24.267], [6.971, 9.619, 25.738], [5.676, 7.866, 25.368], [0.425, 4.362, 25.369], [4.199, 0.868, 23.983], [1.671, 7.868, 23.781], [0.424, 7.864, 25.368], [3.612, 4.675, 17.002], [6.2, 1.484, 17.826], [0.427, 0.863, 25.37], [8.339, 9.616, 24.267], [10.022, 7.354, 20.502], [2.006, 5.857, 19.043], [9.451, 0.865, 23.982], [2.415, 3.831, 18.371], [6.921, 7.864, 23.781], [2.007, 0.882, 15.385], [1.722, 9.616, 25.74], [4.933, 8.031, 20.32], [6.973, 6.119, 25.741], [8.081, 2.815, 22.025], [0.905, 3.543, 19.854], [6.498, 4.201, 21.718], [2.279, 0.44, 19.868], [6.921, 4.174, 16.836], [1.339, 7.865, 21.72], [1.842, 4.124, 21.566], [3.088, 6.12, 24.267], [5.674, 0.866, 25.369], [4.53, 9.616, 25.794], [6.969, 2.616, 25.739], [3.992, 9.726, 20.419], [9.034, 9.665, 20.428], [9.782, 6.114, 25.792], [1.671, 4.367, 23.784], [5.488, 2.666, 22.106], [8.338, 2.614, 24.268], [8.339, 6.114, 24.266], [4.528, 2.62, 25.795], [8.021, 9.622, 22.194], [2.732, 2.431, 22.145], [0.21, 9.58, 21.724], [9.449, 4.362, 23.983], [0.193, 2.547, 21.996], [3.088, 2.619, 24.267], [6.921, 0.866, 23.782], [5.049, 6.399, 15.751], [5.674, 4.368, 25.37], [9.468, 2.724, 20.414], [6.919, 4.368, 23.784], [3.436, 4.251, 20.216], [1.671, 0.869, 23.782], [9.45, 7.865, 23.98], [6.531, 7.996, 21.572], [9.098, 4.872, 20.279], [7.609, 8.379, 20.016], [6.575, 1.015, 21.713], [8.908, 2.839, 18.286], [4.2, 7.868, 23.98], [9.781, 9.614, 25.794], [1.34, 0.893, 21.707], [8.263, 6.314, 22.054], [3.882, 6.281, 20.148], [2.746, 6.19, 22.015], [0.261, 5.725, 22.0], [0.922, 6.146, 14.758], [9.177, 3.402, 14.214], [8.006, 0.962, 20.267], [7.665, 6.772, 12.984], [0.982, 0.139, 18.436], [5.144, 1.082, 20.11], [8.049, 2.277, 14.703], [8.074, 4.341, 13.054], [1.034, 4.462, 16.749], [-0.046, 6.638, 17.018], [9.404, 4.921, 15.428], [3.913, 2.298, 18.282], [5.61, 5.985, 21.469], [1.434, 2.015, 17.67], [-0.076, 9.17, 18.794], [5.476, 9.81, 21.879], [6.658, 3.764, 19.657], [2.852, 7.079, 16.836], [4.156, 6.135, 16.875], [2.424, 8.094, 20.01], [4.709, 6.366, 18.33], [7.173, 3.094, 18.082], [4.85, 1.164, 18.568], [9.512, 6.037, 21.148], [9.653, 8.414, 15.391], [0.23, 5.509, 16.032], [-0.076, 0.922, 19.942], [9.005, 9.864, 14.864], [-0.131, 0.454, 16.816]]}, "run_times": ["melt and quench of 2 cells with the learned potential PET-MAD, 64 runs (174 atoms): 2,265 to 5,448 s each on 4 vCPUs (AMD EPYC, Intel Xeon).", "r²SCAN relaxation, 127 runs (174 atoms): 117 to 1,138 s each on 16 vCPUs (AMD EPYC, Intel Xeon).", "HSE06 single point, 4 runs (174 atoms): 547 to 857 s each on 16 vCPUs (AMD EPYC)."]}